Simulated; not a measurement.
{"formula": "BaPd2BiSb", "space_group": "P2_1/m", "property": "Bader charges", "method": {"name": "r²SCAN+rVV10, with Bader's analysis of the density", "program": "our DFT code", "known_error": "In our tests on over 100 crystals, our DFT code's and VASP's mean charges of an element differed by 0.01 e in the median, and by about 0.3 e at most, in perchlorates, where our DFT code's match a calculation with all the electrons."}, "notes": ["Sites are numbered by element in the order of the structure's list, and are given only where an element's atoms differ by 0.05 e or more.", "A Bader charge is not an oxidation state: in a salt it's usually smaller, and in an alloy it also counts how the atoms share the space.", "Our own script averages the atoms' charges, and gives any maximum of the density on a bond between two like atoms of a non-metal or metalloid to those atoms.", "Electrons between the atoms, as in an electride, count as an atom's unless the density has a maximum there.", "The values leave out spin–orbit coupling."], "structure": {"cell": {"a": 4.81, "b": 4.785, "c": 10.872, "beta": 90.76}, "sites": [["Ba", "2e", 0.2462, 0.25, 0.2386], ["Pd", "2e", 0.2515, 0.25, 0.6379], ["Pd", "2e", 0.7843, 0.25, 0.0008], ["Bi", "2e", 0.749, 0.25, 0.5004], ["Sb", "2e", 0.2708, 0.25, 0.8831]], "relaxed_in": "r²SCAN+rVV10", "starting_structure": "a calculated one, made by putting other elements into a structure from the Materials Project or the Crystallography Open Database and relaxing it with the learned potential PET-OMat"}, "values": {"mean_charges_e": {"Ba": 1.29, "Pd": -0.61, "Bi": 0.0, "Sb": -0.08}, "charges_of_unlike_sites_e": {"Pd1": -0.67, "Pd2": -0.54}, "mean_basin_volumes_Å3": {"Ba": 26.2, "Pd": 22.5, "Bi": 27.7, "Sb": 26.2}}, "ground_state": {"method": "r²SCAN+rVV10", "program": "our DFT code", "energy_above_hull_meV_per_atom": 0, "magnetic_order": "none"}, "run_times": {"this_property": ["Our DFT code, r²SCAN+rVV10 single point with Bader charges (10 atoms, 360 k-points): 20 s on 16 vCPUs (AMD EPYC)."]}}